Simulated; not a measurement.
{"formula": "CsRbCd2Sb2", "space_group": "P-3m1", "property": "relaxed structure and formation energy", "method": {"name": "r²SCAN+rVV10", "program": "dft"}, "notes": ["A learned potential took the relaxation's first steps, and DFT finished it. No distortion of lower symmetry was looked for, except any that an order of spins or orbitals brings, so the crystal may be unstable against one.", "The values with spin–orbit coupling rest on a further run, with no atom moved. All the others leave it out.", "The hull is built from a list of measured and predicted phases of these elements, in the same method. Most of those were relaxed by a learned potential and then loosely by DFT, which in a few left the potential's cell as it was.", "The formation energy is relative to bcc Cs, bcc Rb, hcp Cd and rhombohedral Sb.", "Our list of phases has no other structure of this formula, so none was compared.", "Its two gaps alone don't show whether spin–orbit coupling has inverted the bands.", "With spin–orbit coupling a gap in r²SCAN+rVV10 is usually too narrow, unless the bands are inverted, so it needn't be nearer the real one than the gap without."], "caution": "Some of these results are doubtful; see the notes after them.", "values": {"formation_energy_eV_per_atom": -0.506, "energy_above_hull_meV_per_atom": 15, "cohesive_energy_eV_per_atom": 2.15, "band_gap_eV": 0.48, "gap_is_direct": true, "least_direct_gap_eV": 0.48, "density_g_per_cm3": 5.0, "volume_Å3_per_atom": 38.0, "magnetic_order": "none", "formation_energy_with_spin_orbit_eV_per_atom": -0.507, "band_gap_with_spin_orbit_eV": 0.29, "least_direct_gap_with_spin_orbit_eV": 0.29, "dimensions_of_bonding": 3, "is_polar": false, "nearest_neighbours_Å": {"Cd–Sb": 2.79, "Rb–Cd": 3.86, "Cs–Sb": 4.04}, "neighbours": {"Cs": "6 Sb at 4.04 Å, 6 Cd at 4.07 Å and 6 Cs at 4.84 Å", "Rb": "6 Cd at 3.86 Å and 6 Sb at 3.89 Å", "Cd": "3 Sb at 2.79 Å, 3 Rb at 3.86 Å and 3 Cs at 4.07 Å", "Sb": "3 Cd at 2.79 Å, 3 Rb at 3.89 Å and 3 Cs at 4.04 Å"}, "lowest_mixture_of_other_formulas": [{"formula": "CsCdSb", "space_group": "P4/nmm", "share_of_atoms": 0.5, "formation_energy_eV_per_atom": -0.534, "structure_is_by_analogy": true}, {"formula": "RbCdSb", "space_group": "P4/nmm", "share_of_atoms": 0.5, "formation_energy_eV_per_atom": -0.508, "structure_is_by_analogy": true}], "energy_above_that_mixture_meV_per_atom": 15}, "structure": {"cell": {"a": 4.839, "c": 11.241}, "sites": [["Cs", "1a", 0, 0, 0], ["Rb", "1b", 0, 0, 0.5], ["Cd", "2d", "1/3", "2/3", 0.2628], ["Sb", "2d", "1/3", "2/3", 0.7405]], "relaxed_in": "r²SCAN+rVV10", "before_relaxation": {"source": "a calculated one from the Open Quantum Materials Database", "space_group": "P-3m1", "cell": {"a": 4.899, "c": 11.622}, "sites": [["Cs", "1a", 0, 0, 0], ["Rb", "1b", 0, 0, 0.5], ["Cd", "2d", "1/3", "2/3", 0.2589], ["Sb", "2d", "1/3", "2/3", 0.742]]}}, "notes_on_the_results": {"notes": ["With a gap as narrow as this crystal's, r²SCAN+rVV10 can put the wrong valley lowest, as it does in Ge.", "The relaxed crystal is itself among the listed phases, one from Alexandria.", "No moments survive from a start with parallel spins.", "The band gap is direct, at Γ.", "In r²SCAN+rVV10, a gap as narrow as this crystal's is often half the real one, or less."], "on_the_method": {"known_error": "On compounds with a large volume per atom in our tests, it missed measured formation enthalpies by 0.06 eV per atom and volumes by 1.7% on average. Its competing phases and elements may have used any of our builds. Put on one zero, their energies agreed within 0.13 meV per atom in nine of ten, but about one magnetic run in fifty ended in another state."}}, "run_times": {"relaxation_and_ground_state": ["The learned potential PET-MAD, first guess at the structure, which DFT may not use (6 atoms): 13 s on 4 vCPUs (Intel Xeon).", "r²SCAN+rVV10 single point, 3 runs (6 atoms): from 8 s (75 k-points) to 15 s (50 k-points, spin-polarised) on 4 vCPUs (Intel Xeon), summing to 37 s.", "r²SCAN+rVV10 relaxation (6 atoms, 72 k-points, 5 steps): 21 s on 4 vCPUs (Intel Xeon).", "r²SCAN+rVV10 relaxation (6 atoms, 243 k-points, 5 steps): 8 s on 16 vCPUs (Intel Xeon).", "r²SCAN+rVV10 single point with band energies (6 atoms, 144 k-points, bands at 99 k-points): 20 s on 16 vCPUs (Intel Xeon).", "r²SCAN+rVV10 single point with band energies (6 atoms, 144 k-points, bands at 4 k-points): 11 s on 4 vCPUs (Intel Xeon).", "r²SCAN+rVV10+SOC single point with band energies, 2 runs (6 atoms, 75 k-points): 8 s (bands at 8 k-points) and 13 s (with a search for the band edges over many further k-points) on 16 vCPUs (Intel Xeon).", "Together these used 19 vCPU-minutes."]}}